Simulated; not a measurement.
{"formula": "Mn3O4", "space_group": "I4_1/amd", "property": "the optical frequencies, with the atoms that move in each", "method": {"name": "lattice dynamics at Γ, starting from the crystal as relaxed in AM05", "program": "VASP 6.6.1", "run_in": "AM05", "as_run": ["VASP calculated the vibrations at Γ from displacements in AM05, for the relaxed crystal, in its magnetic order and averaged over that order's domains."], "in_general": "The harmonic frequencies at the zone centre of the primitive cell are calculated in the ground state's own method and magnetic order, for a metal or an insulator. They leave out the longitudinal shift, anharmonicity and the rest of the zone, so they can't show that a crystal is stable. Against 15 or more crystals' measurements, r²SCAN's and HSE06's highest frequency was typically 2 or 3% off, more if soft. Our DFT code gives the force constants, or VASP the forces on displaced atoms, from which our own scripts take them. The scripts impose the crystal's symmetry and the acoustic sum rule, and find the modes."}, "notes": ["VASP calculated the vibrations at Γ from displacements in AM05, for the relaxed crystal, in its magnetic order and averaged over that order's domains."], "values": {"lowest_optical_vibration_at_Γ_in_cm⁻¹": 113, "highest_vibration_at_Γ_without_the_longitudinal_shift_in_cm⁻¹": 592}, "structure": {"origin_choice": 2, "cell": {"a": 5.692, "c": 9.356}, "sites": [["Mn", "4a", 0, 0.75, 0.125], ["Mn", "8d", 0, 0, 0.5], ["O", "16h", 0, 0.0249, 0.2554]], "relaxed_in": "AM05", "starting_structure": "a measured one from the Crystallography Open Database"}, "notes_on_the_results": {"notes": ["Optical vibrations at Γ in cm⁻¹, each with the element that has the largest share of its kinetic energy: 113 (×2, 83% Mn), 143 (×2, 93% Mn), 150 (×2, 78% Mn), 155 (72% Mn), 162 (92% Mn), 166 (96% Mn), 206 (81% Mn), 213 (×2, 57% O), 244 (66% O), 245 (88% Mn), 269 (×2, 84% O), 274 (100% O), 322 (54% Mn), 329 (74% O), 347 (×2, 52% O), 355 (81% Mn), 379 (100% O), 395 (100% O), 402 (67% O), 444 (81% O), 472 (×2, 94% O), 476 (×2, 67% O), 490 (88% O), 532 (×2, 100% O), 563 (79% O), 563 (×2, 72% O), 573 (98% O), 582 (100% O), 592 (84% O). In a polar crystal these are the transverse frequencies.", "Each element's frequency in cm⁻¹, if one of its atoms moved in every primitive cell, all in step, with the other atoms held, as a root mean square over sites and directions: Mn 262 and O 425. The root mean square of all the frequencies at Γ, with the three acoustic ones as zero, is 364 cm⁻¹."]}, "run_times": {"this_calculation": ["VASP, AM05 forces in one displaced cell for Γ phonons, 22 runs (14 atoms, 245 k-points, spin-polarised): 6.7 to 13 min each on 16 vCPUs, summing to 3.3 h."]}}